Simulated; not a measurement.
{"formula": "Fe7Co", "space_group": "Im-3m", "property": "surface energy and work function", "of": {"face": "(1 1 0)", "terminations": ["4 Fe, with Fe3Co at 2.01 Å beneath it as cut", "Fe3Co, with 4 Fe at 2.01 Å beneath it as cut"]}, "method": {"name": "r²SCAN on a slab", "program": "dft", "known_error": "In our r²SCAN tests on four faces of Fe and Ni, work functions were 0.25 to 1.0 eV too low, and Fe's mean surface energy matched measurement; other magnets' are untested."}, "notes": ["The slab was started in the crystal's magnetic order, and no other was tried at the face.", "The surface stress is rough: in our test on one face of a metal, it went from 0.8 to 1.9 N/m with the mesh and the thickness.", "The moments are sizes, for each element's outermost atoms, however deep those lie. Each is within a sphere whose radius is about 0.4 of its atom's shortest bond, so a change in that bond at the face changes the value by that alone.", "The cut breaks 52.3 Fe–Fe (2.47 to 2.85 Å) and 17.4 Fe–Co (2.47 to 2.85 Å) bonds per nm², for the two new faces together.", "The slab's two sides differ, so its energy and stress are their means, and any pair of numbers is in the order of the terminations.", "The slab is bare and stoichiometric. A learned potential (PET-OMat) chose its cut and starting positions, from which r²SCAN relaxed it, with its middle held. A reconstruction may have been missed, and no other thickness was tried.", "The remaining notes are on the crystal's structure and ground state.", "r²SCAN puts the magnetic metals Cr, Fe and Co too low in energy beside many of their compounds, so one that has been made can seem unstable, most of all where that element is among its competing phases.", "r²SCAN can give a metal moments that are too large, or that the real one lacks, and can choose the wrong order."], "caution": "Some of these results are doubtful; see the notes after them.", "values": {"mean_surface_energy_J_per_m2": 2.56, "work_function_eV": [4.88, 4.92], "mean_tensile_surface_stress_averaged_over_directions_N_per_m": 2.3, "outer_atoms_move_out_from_slab_middle_A": [{"Fe": 0.0}, {"Fe": 0.01, "Co": -0.08}], "moment_within_spheres_of_topmost_atoms_μB": [{"Fe": 2.94, "Co": 1.94}, {"Fe": 2.98, "Co": 1.94}], "their_moment_within_spheres_in_the_crystal_μB": [{"Fe": 2.77, "Co": 1.93}, {"Fe": 2.79, "Co": 1.93}]}, "structure": {"cell": {"a": 5.694}, "sites": [["Fe", "6b", 0, 0.5, 0.5], ["Fe", "8c", 0.25, 0.25, 0.25], ["Co", "2a", 0, 0, 0]], "relaxed_in": "r²SCAN", "starting_structure": "a calculated one from the Materials Project", "slab": {"atoms": 24, "thickness_A": 12.1, "surface_cell": {"a": 4.93, "b": 4.93, "gamma": 109.5}}}, "ground_state": {"method": "r²SCAN", "program": "dft", "energy_above_hull_meV_per_atom": 8, "magnetic_order": "ferromagnetic"}, "notes_on_the_results": {"notes": ["The crystal itself has a stress across the face that comes to 0.5 N/m, so the surface stress may be off by about as much."]}, "run_times": {"this_property": ["The learned potential PET-OMat, first guess at the structure, which DFT may not use (8 atoms): 8 s on 4 vCPUs (Intel Xeon).", "The learned potential PET-OMat, screening and relaxations of candidate slabs, 3 runs (at most 96 atoms): from 32 s (1 face) to 87 s (7 faces) on 16 vCPUs, summing to 2.8 min.", "r²SCAN relaxation in a fixed cell, 3 runs (spin-polarised, cell with vacuum): from 60 s (32 atoms, 49 k-points, 5 steps) to 3.9 min (40 atoms, 40 k-points, 5 steps) on 16 vCPUs (AMD EPYC), summing to 6.0 min.", "r²SCAN single point, 3 runs (spin-polarised, cell with vacuum): from 61 s (32 atoms, 100 k-points) to 3.7 min (40 atoms, 77 k-points) on 16 vCPUs, summing to 6.0 min.", "r²SCAN single point, 3 runs (8 atoms, spin-polarised): from 71 s (2,156 k-points) to 1.9 min (2,300 k-points) on 4 vCPUs (AMD EPYC), summing to 4.7 min.", "Together these used 4.3 vCPU-hours.", "These runs were for 3 cuts of its faces together."]}}